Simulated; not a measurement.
{"formula": "Hg3Se2Br2", "space_group": "C2/m", "property": "relaxed structure and ground state", "method": {"name": "optB86b-vdW", "program": "VASP 6.6.1", "in_general": "The crystal is relaxed with density functional theory in VASP, a plane-wave PAW code, using optB86b-vdW, a nonlocal van der Waals functional, with spin. DFT starts from a learned potential's guess (PET-MAD or PET-OMat) where that lies near the starting structure, and from the starting structure too where the guess goes far. A few collinear magnetic orders are tried wherever a moment survives, and the relaxation keeps the starting symmetry unless such an order lowers it. All this is at 0 K, for perfectly ordered crystals, without zero-point energy, spin–orbit coupling or a Hubbard U. VASP gives the energies, forces and stresses, and our own optimiser moves the atoms and the cell, with the stress corrected for the finite cutoff."}, "structure": {"cell": {"a": 17.525, "b": 9.329, "c": 9.999, "beta": 90.6}, "sites": [["Hg", "4e", 0.25, 0.25, 0], ["Hg", "4g", 0, 0.2408, 0], ["Hg", "4i", 0.227, 0, 0.285], ["Hg", "4i", 0.4718, 0, 0.7235], ["Hg", "8j", 0.1227, 0.2207, 0.7029], ["Se", "8j", 0.0218, 0.2295, 0.2529], ["Se", "8j", 0.2326, 0.271, 0.2536], ["Br", "4i", 0.1143, 0, 0.5016], ["Br", "4i", 0.1275, 0, 0.9763], ["Br", "4i", 0.3756, 0, 0.471], ["Br", "4i", 0.3769, 0, 0.0278]], "relaxed_in": "optB86b-vdW", "starting_structure": "a measured one from the Crystallography Open Database", "before_relaxation": {"space_group": "C2/m", "cell": {"a": 17.529, "b": 9.408, "c": 9.775, "beta": 90.49}, "sites": [["Hg", "4e", 0.25, 0.25, 0], ["Hg", "4g", 0, 0.2354, 0], ["Hg", "4i", 0.227, 0, 0.2855], ["Hg", "4i", 0.4751, 0, 0.7295], ["Hg", "8j", 0.124, 0.2236, 0.7012], ["Se", "8j", 0.0182, 0.2355, 0.2549], ["Se", "8j", 0.2347, 0.264, 0.254], ["Br", "4i", 0.1176, 0, 0.51], ["Br", "4i", 0.1259, 0, 0.9776], ["Br", "4i", 0.3757, 0, 0.4783], ["Br", "4i", 0.3769, 0, 0.025]]}}, "values": {"volume_Å3_per_atom": 29.19, "density_g_per_cm3": 7.47, "formation_energy_eV_per_atom": -0.329, "band_gap_eV": 1.19, "least_direct_gap_eV": 1.28, "magnetic_order": "none"}, "measured": ["Measured at an unlisted temperature: a = 17.529 Å, b = 9.408 Å, c = 9.775 Å and β = 90.49° (Journal of Alloys and Compounds 365, 121, 2004; COD 1532891). The relaxed volume is 1.4% larger. In the measured cell, the relaxed fractional coordinates put every atom within 0.10 Å of its measured place."], "notes_on_the_results": {"notes": ["Relaxed Hg₃Se₂Br₂: space group C2/m, 28 atoms in the primitive cell, 29.19 Å³ per atom, 7.47 g/cm³", "Neighbours: Hg1, Hg2 and Hg4 have 2 Se at 2.54 to 2.56 Å (168 to 180° apart) and 4 Br at 3.02 to 3.62 Å. Hg3 and Hg5 have 2 Se at 2.55 to 2.58 Å (160 to 165° apart), 4 Br at 2.88 to 3.75 Å and 4 Hg at 3.69 to 3.72 Å. Se1 and Se2 have 3 Hg at 2.54 to 2.58 Å. Br1 has 3 Hg (2 at 2.88 and 1 at 2.95 Å). Br2 has 7 Hg (4 at 3.18, 2 at 3.42 and 1 at 3.53 Å). Br3 has 5 Hg at 3.02 to 3.32 Å. Br4 has 9 Hg at 3.23 to 3.75 Å.", "Formation energy: −0.329 eV per atom, from β-Hg (space group I4/mmm; optB86b-vdW puts this form 20 meV per atom lower than α-Hg), trigonal Se (space group P3_121) and solid Br₂ (space group Cmce).", "Magnetism: no moments survive from a start with parallel spins.", "Band gap (optB86b-vdW): 1.19 eV, indirect, from the zone-boundary point k = (1, 0, 0) to Γ. The least direct gap is 1.28 eV, at Γ. Here k is in the reciprocal axes of the conventional cell."]}, "run_times": {"this_calculation": ["VASP, optB86b-vdW single point (28 atoms, 6 k-points, spin-polarised, light settings): 3.1 min on 32 vCPUs (AMD EPYC).", "The learned potential PET-OMat, finite-difference Hessian to precondition DFT's relaxation, 2 runs (28 atoms): 10 to 14 s each on 4 vCPUs (AMD EPYC).", "VASP, optB86b-vdW relaxation, 2 runs (28 atoms): 14 min (6 k-points, 6 steps) and 24 min (36 k-points, 4 steps) on 32 vCPUs (AMD EPYC).", "VASP, optB86b-vdW single point with band energies (28 atoms, 18 k-points, bands at 60 k-points): 18 min on 32 vCPUs (AMD EPYC).", "Together these used 31 vCPU-hours."]}}